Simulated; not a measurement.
{"material": "amorphous SiO₂/largely crystalline HfO₂ with an oxide layer of 75% Ac and 25% Lu", "family": "dipole layers between amorphous silica and largely crystalline hafnia", "design": {"dopant": "Ac", "codopant": "Lu", "share": 25}, "added_cations_1e14_per_cm2": {"Ac": 5.44, "Lu": 1.81}, "method": "Learned potentials made this structure. NEP89 quenched the two films, and PET-MAD relaxed them, and then, with every mass set to 25 u, melted the middle of the stack at 5000 K, held it at 3200 K for 4.5 ps, cooled it to 1400 K in 9 ps and then to 100 K, and relaxed it. r²SCAN at 500 eV (PAW, Γ point, dipole correction) then relaxed it for up to 12 steps, towards 0.12 eV/Å. Atoms tagged 0 stayed where the potentials put them, and those tagged 2 moved as one body. The undoped stacks' and crystalline oxides' values were calculated beforehand in the DFT code, with the same PAW files. A threshold shift is the vacuum step of a blank, which is the same stack with a layer of HfO₂, less this stack's.", "check_against_measurements": "This method missed its check: for six elements, differences between mean shifts were 0.32 V off, where 0.25 was allowed and predicting no change gives 0.44. That supports a large change's direction, and not its size. The other quantities are unchecked. No measured shift was compared for Ac. No measured shift was compared for Lu.", "limits": "There is no silicon channel, gate metal or fixed charge, and the layer was put at the interface by hand. The potentials have no explicit long-range electrostatics. PET-MAD's energies favour large dipoles more than r²SCAN's do, so it probably exaggerates differences between layers. The slab's free faces can set its gap. The melt's height is fixed by an assumed volume for each oxide, which the added thickness mostly repeats.", "note": "This is one small glass. Its step scatters from glass to glass by 0.6 to 1.2 V, depending on the layer, so only the mean of many is a prediction. A state's shares are as the DFT code divides it among the atoms, and another division would give other shares.", "zero_of_the_shifts": "The blank only adds HfO₂ to HfO₂, which should shift nothing, yet its vacuum step lies 0.26 ± 0.05 V from that of the stack with no layer, for an unknown cause. So the zero of these shifts is unsure by about that much, and those from the blank were mostly more negative than the measured ones.", "threshold_shift_of_all_cells_V": {"mean": -0.499, "standard_error": 0.071, "cells": 128, "mean_from_the_stack_with_no_layer": -0.234}, "r2SCAN": {"vacuum_step_hafnia_less_silica_eV": -2.91, "slab_gap_eV": 2.704, "highest_filled_state_shares": {"O": 0.95, "Si": 0.02, "Hf": 0.0, "Lu": 0.0, "Ac": 0.03}, "lowest_empty_state_shares": {"O": 0.39, "Si": 0.0, "Hf": 0.61, "Lu": 0.0, "Ac": 0.0}, "threshold_shift_V": 1.487, "largest_force_left_eV_per_angstrom": 0.104, "dopants": {"Ac": {"effective_coordination_number": 4.78, "oxygen_bond_angstrom": 2.48, "share_of_its_oxygens_on_Si": 0.67, "share_of_its_oxygens_on_Hf": 0.38}, "Lu": {"effective_coordination_number": 4.95, "oxygen_bond_angstrom": 2.205, "share_of_its_oxygens_on_Si": 0.9, "share_of_its_oxygens_on_Hf": 0.3}}, "Si_O_Si_bridges": 36, "oxygens_on_one_Si": 24, "O_O_bonds": 0}, "structure_from_the_learned_potentials": {"cell_angstrom": [10.5, 10.5, 30.0], "elements": "O O Si O O O O O O Si Si O Si Si Si O O O Si O O O Si O O O Si Si O O Si O O O Si O Si O O Si O O O O O Si O Si O Si Si O O Si Si Si O O O O O Si O O O O Si Si O O O O Hf Hf O Hf O O Hf O Hf O O Hf Hf O Hf O Hf O O O O O O Hf O O O O O Hf O Hf O O Hf Hf O O Hf O O O O O O O O O Hf O O O O Hf O O Hf Hf Hf O O Hf O Hf Hf O O O O O Hf O O O O O Lu Ac O O Ac Lu Ac Ac O O O Ac O O Ac O", "tags": "10000100011111010100010000011110100100011101110110011100100100010010101011121212111122212122221111112211112121212221212212112212111122222222112211111111111111111111", "positions_angstrom": [[5.257, 4.243, 10.398], [2.27, 1.735, 8.57], [4.449, 5.534, 6.373], [8.019, 7.15, 5.38], [8.524, 3.012, 6.605], [0.347, 6.519, 10.968], [5.318, 6.712, 5.632], [0.569, 9.319, 8.82], [6.514, 10.289, 7.87], [2.948, 0.786, 9.751], [4.893, 6.452, 16.054], [6.023, 8.45, 10.02], [0.511, 1.048, 11.839], [3.137, 1.58, 19.556], [6.81, 8.898, 8.688], [8.193, 5.773, 18.814], [5.598, 1.404, 6.008], [8.318, 9.122, 9.307], [6.651, 0.181, 6.272], [6.735, 7.722, 7.578], [9.37, 0.597, 8.024], [0.859, 1.783, 13.279], [8.494, 4.187, 7.717], [1.124, 5.967, 8.496], [9.398, 8.479, 7.071], [2.342, 7.92, 7.349], [1.857, 1.486, 6.983], [9.234, 3.124, 10.309], [4.384, 1.168, 10.307], [0.594, 4.972, 14.057], [9.735, 5.82, 14.414], [7.057, 4.287, 8.418], [6.345, 4.036, 12.688], [2.818, 5.676, 6.279], [5.484, 4.293, 8.762], [3.483, 6.703, 16.894], [4.62, 2.615, 6.505], [8.17, 0.663, 5.836], [8.886, 5.684, 7.301], [6.935, 7.713, 11.192], [4.169, 10.342, 14.16], [5.887, 6.523, 11.584], [1.88, 10.378, 6.751], [1.763, 2.452, 19.81], [0.01, 2.296, 10.889], [1.67, 6.097, 10.061], [4.791, 5.529, 7.968], [9.396, 6.077, 11.461], [6.848, 8.687, 12.441], [1.972, 9.331, 7.984], [1.638, 6.504, 7.029], [7.866, 2.322, 10.513], [9.929, 10.418, 12.119], [5.364, 5.029, 11.892], [9.27, 1.555, 6.701], [6.573, 7.714, 5.958], [2.122, 4.608, 10.418], [0.367, 1.914, 6.424], [4.869, 4.063, 5.773], [4.076, 2.291, 12.802], [4.868, 2.918, 8.107], [9.285, 6.987, 6.419], [3.149, 9.836, 8.976], [9.184, 4.5, 11.224], [9.59, 3.572, 8.745], [6.321, 9.27, 5.486], [4.802, 1.301, 13.838], [9.541, 9.507, 8.327], [1.914, 0.616, 11.056], [3.066, 2.214, 6.186], [2.761, 7.185, 10.582], [0.346, 6.641, 6.028], [4.996, 4.352, 20.491], [10.303, 1.585, 19.197], [10.068, 0.458, 20.971], [3.084, 0.658, 23.083], [5.33, 10.261, 18.836], [8.333, 9.75, 22.604], [5.041, 9.29, 20.522], [6.582, 7.345, 24.617], [1.148, 9.424, 20.437], [9.864, 3.328, 20.139], [4.428, 4.63, 18.569], [4.209, 3.243, 16.806], [10.083, 5.906, 23.094], [3.079, 4.532, 24.567], [8.336, 3.241, 24.19], [8.254, 6.952, 10.704], [4.834, 8.493, 24.188], [6.548, 0.364, 21.005], [1.334, 7.022, 22.802], [4.832, 1.776, 22.797], [4.834, 7.024, 22.799], [3.081, 9.782, 24.551], [2.534, 3.47, 16.01], [8.361, 9.627, 20.419], [4.003, 5.407, 12.638], [4.73, 7.531, 19.534], [9.924, 6.981, 15.504], [9.964, 8.437, 20.308], [10.082, 7.344, 24.617], [3.083, 5.905, 23.094], [1.373, 5.364, 18.751], [1.111, 4.456, 20.446], [5.033, 2.146, 15.261], [5.999, 7.174, 17.058], [6.582, 5.908, 23.091], [6.307, 1.571, 19.319], [10.087, 2.091, 24.61], [8.018, 8.635, 18.531], [8.333, 8.496, 24.189], [10.106, 5.68, 21.018], [8.338, 4.5, 22.611], [1.337, 1.776, 22.792], [1.329, 9.747, 22.604], [3.085, 0.222, 20.575], [6.586, 9.788, 24.56], [0.863, 10.433, 18.733], [4.839, 9.748, 22.605], [10.088, 4.534, 24.568], [3.085, 6.405, 18.823], [3.083, 2.088, 24.617], [6.792, 8.347, 20.715], [8.318, 1.927, 15.049], [4.829, 4.498, 22.611], [4.833, 3.241, 24.192], [6.496, 2.212, 17.466], [6.584, 4.534, 24.562], [6.776, 7.142, 18.941], [8.126, 0.927, 16.764], [8.368, 4.687, 20.443], [3.112, 5.352, 20.827], [8.332, 7.025, 22.8], [10.085, 0.656, 23.084], [6.583, 2.094, 24.613], [1.334, 8.491, 24.188], [6.583, 0.659, 23.085], [3.086, 7.342, 24.62], [10.083, 9.786, 24.559], [8.335, 1.776, 22.797], [6.497, 5.715, 20.862], [9.776, 2.182, 17.413], [1.336, 3.24, 24.19], [1.334, 4.496, 22.609], [8.692, 4.664, 14.944], [2.101, 8.061, 19.382], [4.723, 7.45, 14.781], [5.288, 4.862, 15.825], [5.936, 2.127, 11.283], [8.284, 10.056, 13.744], [9.168, 6.483, 13.023], [3.514, 1.576, 17.975], [0.264, 2.924, 15.379], [6.907, 3.554, 14.698], [2.185, 3.791, 12.48], [3.946, 8.001, 12.383], [6.321, 1.142, 13.178], [6.834, 3.282, 20.252], [9.484, 10.053, 16.202], [10.134, 8.173, 17.464], [6.801, 10.171, 15.906], [4.45, 2.368, 20.181], [4.725, 9.564, 16.397], [8.279, 0.769, 19.028]]}, "structure_after_r2SCAN": {"cell_angstrom": [10.5, 10.5, 30.0], "elements": "O O Si O O O O O O Si Si O Si Si Si O O O Si O O O Si O O O Si Si O O Si O O O Si O Si O O Si O O O O O Si O Si O Si Si O O Si Si Si O O O O O Si O O O O Si Si O O O O Hf Hf O Hf O O Hf O Hf O O Hf Hf O Hf O Hf O O O O O O Hf O O O O O Hf O Hf O O Hf Hf O O Hf O O O O O O O O O Hf O O O O Hf O O Hf Hf Hf O O Hf O Hf Hf O O O O O Hf O O O O O Lu Ac O O Ac Lu Ac Ac O O O Ac O O Ac O", "tags": "10000100011111010100010000011110100100011101110110011100100100010010101011121212111122212122221111112211112121212221212212112212111122222222112211111111111111111111", "positions_angstrom": [[5.291, 4.139, 10.383], [2.27, 1.735, 8.57], [4.449, 5.534, 6.373], [8.019, 7.15, 5.38], [8.524, 3.012, 6.605], [0.399, 6.179, 10.998], [5.318, 6.712, 5.632], [0.569, 9.319, 8.82], [6.514, 10.289, 7.87], [2.981, 0.786, 9.71], [4.908, 6.01, 15.983], [6.048, 8.371, 10.01], [0.503, 0.921, 11.725], [3.215, 1.036, 19.501], [6.81, 8.898, 8.688], [8.205, 5.125, 18.72], [5.598, 1.404, 6.008], [8.313, 9.125, 9.303], [6.651, 0.181, 6.272], [6.735, 7.722, 7.578], [9.37, 0.597, 8.024], [0.805, 1.511, 13.231], [8.494, 4.187, 7.717], [1.124, 5.967, 8.496], [9.398, 8.479, 7.071], [2.342, 7.92, 7.349], [1.857, 1.486, 6.983], [9.207, 3.036, 10.262], [4.427, 1.171, 10.221], [0.574, 4.625, 13.902], [9.726, 5.456, 14.296], [7.057, 4.287, 8.418], [6.358, 3.868, 12.645], [2.818, 5.676, 6.279], [5.484, 4.293, 8.762], [3.509, 6.162, 16.866], [4.62, 2.615, 6.505], [8.17, 0.663, 5.836], [8.886, 5.684, 7.301], [6.974, 7.6, 11.153], [4.252, 10.001, 13.923], [5.978, 6.363, 11.525], [1.88, 10.378, 6.751], [1.837, 1.905, 19.736], [0.0, 2.269, 10.897], [1.734, 5.987, 10.024], [4.791, 5.529, 7.968], [9.391, 5.919, 11.421], [6.846, 8.534, 12.429], [1.972, 9.331, 7.984], [1.638, 6.504, 7.029], [7.886, 2.149, 10.376], [9.982, 10.219, 11.824], [5.404, 4.901, 11.87], [9.27, 1.555, 6.701], [6.573, 7.714, 5.958], [2.34, 4.53, 10.256], [0.367, 1.914, 6.424], [4.869, 4.063, 5.773], [4.112, 2.064, 12.806], [4.868, 2.918, 8.107], [9.285, 6.987, 6.419], [3.149, 9.836, 8.976], [8.991, 4.381, 11.184], [9.59, 3.572, 8.745], [6.321, 9.27, 5.486], [4.847, 0.997, 13.738], [9.541, 9.507, 8.327], [1.97, 0.675, 11.015], [3.066, 2.214, 6.186], [2.714, 7.164, 10.54], [0.346, 6.641, 6.028], [5.086, 3.765, 20.424], [10.37, 1.02, 19.129], [10.126, -0.131, 20.917], [3.147, 0.016, 23.014], [5.386, 9.641, 18.782], [8.397, 9.107, 22.535], [5.086, 8.645, 20.43], [6.646, 6.702, 24.548], [1.236, 8.869, 20.383], [9.941, 2.746, 20.082], [4.511, 4.094, 18.532], [4.253, 2.775, 16.758], [10.147, 5.263, 23.025], [3.143, 3.889, 24.499], [8.4, 2.599, 24.122], [8.346, 6.92, 10.673], [4.898, 7.85, 24.119], [6.614, -0.26, 20.948], [1.398, 6.379, 22.733], [4.896, 1.134, 22.728], [4.897, 6.382, 22.73], [3.145, 9.14, 24.482], [2.552, 3.027, 16.097], [8.435, 9.012, 20.316], [4.026, 5.251, 12.583], [4.868, 6.857, 19.496], [9.996, 6.515, 15.466], [10.074, 7.861, 20.208], [10.145, 6.702, 24.548], [3.147, 5.262, 23.025], [1.427, 4.883, 18.735], [1.183, 3.885, 20.368], [5.039, 1.647, 15.26], [6.05, 6.665, 16.987], [6.646, 5.266, 23.022], [6.375, 0.96, 19.258], [10.151, 1.449, 24.542], [8.122, 8.062, 18.449], [8.397, 7.853, 24.12], [10.157, 5.079, 20.966], [8.402, 3.858, 22.542], [1.401, 1.133, 22.723], [1.392, 9.105, 22.535], [3.149, -0.296, 20.554], [6.649, 9.145, 24.491], [0.977, 9.876, 18.677], [4.902, 9.106, 22.536], [10.152, 3.891, 24.499], [3.185, 5.841, 18.78], [3.147, 1.446, 24.548], [6.872, 7.747, 20.617], [8.4, 1.554, 15.022], [4.892, 3.855, 22.543], [4.896, 2.598, 24.123], [6.558, 1.612, 17.437], [6.647, 3.892, 24.493], [6.87, 6.569, 18.811], [8.233, 0.477, 16.674], [8.431, 4.083, 20.355], [3.181, 4.741, 20.797], [8.396, 6.382, 22.731], [10.149, 0.014, 23.015], [6.647, 1.452, 24.544], [1.397, 7.849, 24.12], [6.647, 0.016, 23.016], [3.149, 6.699, 24.551], [10.146, 9.143, 24.49], [8.398, 1.133, 22.728], [6.593, 5.097, 20.855], [9.866, 1.684, 17.391], [1.4, 2.598, 24.121], [1.397, 3.854, 22.54], [8.665, 4.303, 14.783], [2.375, 7.536, 19.532], [4.723, 7.093, 14.792], [5.291, 4.412, 15.731], [5.994, 2.034, 11.226], [8.472, 9.796, 13.596], [9.176, 6.292, 12.996], [3.619, 1.028, 17.933], [0.255, 2.616, 15.304], [6.921, 3.123, 14.563], [2.214, 3.557, 12.287], [4.0, 7.836, 12.351], [6.409, 1.034, 13.152], [6.905, 2.683, 20.172], [9.625, 9.646, 16.091], [10.267, 7.752, 17.335], [6.96, 9.725, 15.746], [4.527, 1.804, 20.148], [4.853, 9.244, 16.242], [8.358, 0.185, 18.963]]}, "run_times": ["melt and quench of 2 cells with the learned potential PET-MAD, 64 runs (164 atoms): 3,224 to 7,169 s each on 4 vCPUs (AMD EPYC, Intel Xeon).", "r²SCAN relaxation, 128 runs (164 atoms): 343 to 2,541 s each on 16 vCPUs (AMD EPYC, Intel Xeon).", "HSE06 single point, 4 runs (164 atoms): 760 to 2,092 s each on 16 vCPUs (AMD EPYC, Intel Xeon)."]}